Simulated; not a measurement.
{"formula": "Sc6AlSi2", "space_group": "Immm", "property": "electric field gradients and quadrupole couplings", "method": {"name": "r²SCAN", "program": "dft", "known_error": "In our tests on 74 crystals, none a known magnet or with a U, 83 quadrupole couplings lay typically 10% from the measured ones, but small ones can be far off, and in four salts with nearly degenerate d orbitals Fe's Mössbauer splittings were mostly 1.6 to 3 times too large."}, "notes": ["The gradients are for atoms at rest. Vzz is the tensor's principal value of largest size. A coupling is the size of eQVzz/h, for the isotope's tabulated quadrupole moment Q (Stone, IAEA, INDC(NDS)-0833, 2021). A site's number counts its element's sites in the structure's order.", "The gradients are those of the magnetic state, whose order, uneven filling of the orbitals or slight distortion can give a site a gradient or an asymmetry that the structure's symmetry forbids. Where it makes a site's atoms differ, the largest is given. An NQR line leaves out the hyperfine field of that order, which would split it."], "caution": "Some of these results are doubtful; see the notes after them.", "values": {"sites": {"Sc1": {"Vzz_1e21_V_per_m2": -1.24, "asymmetry": 0.84, "isotope": "45Sc", "quadrupole_coupling_size_MHz": 6.58, "highest_NQR_line_MHz": 1.3}, "Sc2": {"Vzz_1e21_V_per_m2": -2.18, "asymmetry": 0.54, "isotope": "45Sc", "quadrupole_coupling_size_MHz": 11.6, "highest_NQR_line_MHz": 2.4}, "Sc3": {"Vzz_1e21_V_per_m2": -2.09, "asymmetry": 0.57, "isotope": "45Sc", "quadrupole_coupling_size_MHz": 11.1, "highest_NQR_line_MHz": 2.3}, "Al1": {"Vzz_1e21_V_per_m2": 1.44, "asymmetry": 0.52, "Vzz_axis": "along a (towards a neighbouring Si)", "isotope": "27Al", "quadrupole_coupling_size_MHz": 5.12, "highest_NQR_line_MHz": 1.47}, "Al2": {"Vzz_1e21_V_per_m2": -1.74, "asymmetry": 0.1, "Vzz_axis": "along c", "isotope": "27Al", "quadrupole_coupling_size_MHz": 6.16, "highest_NQR_line_MHz": 1.84}, "Si1": {"Vzz_1e21_V_per_m2": 4.41, "asymmetry": 0.26}, "Si2": {"Vzz_1e21_V_per_m2": -2.13, "asymmetry": 0.85}}}, "structure": {"cell": {"a": 8.693, "b": 8.892, "c": 9.661}, "sites": [["Sc", "8l", 0, 0.295, 0.3222], ["Sc", "8m", 0.1975, 0, 0.2478], ["Sc", "8n", 0.1831, 0.276, 0], ["Al", "2a", 0, 0, 0], ["Al", "2c", 0.5, 0.5, 0], ["Si", "4e", 0.3474, 0, 0], ["Si", "4j", 0.5, 0, 0.378]], "relaxed_in": "r²SCAN", "starting_structure": "a calculated one from the Alexandria database"}, "ground_state": {"method": "r²SCAN", "program": "dft", "energy_above_hull_meV_per_atom": 29, "magnetic_order": "antiferromagnetic", "kind_of_order_is_decided_in_this_method": false}, "notes_on_the_results": {"notes": ["By Löwdin's projections, Al1's p orbital along the axis of Vzz holds 0.73 electrons, and the two across it 0.99 each on average; Al2's p orbital along the axis of Vzz holds 1.08 electrons, and the two across it 1.00 each on average. These counts move charge from anions to cations, so they compare only between sites with like neighbours, and to about 0.03 electron. In our tests such counts followed large changes of a gradient, but not always those of about 10%.", "At Sc1, Sc2, Sc3, Si1 and Si2, a coarser mesh of k-points may change the gradient by up to a quarter, or by 0.04 × 10²¹ V/m² where it is small.", "Where the asymmetry is near 1, Vzz's sign and axis say little.", "The remaining notes are on the crystal's structure and ground state.", "The magnetic order is undecided, since the lowest states are too close to rank with confidence. Only some starts reach its moments, and DFT often gives such a metal moments that the real one lacks, so this one's may not be real."]}, "run_times": {"this_property": ["r²SCAN single point with electric field gradients, 2 runs (36 atoms, spin-polarised): 84 s (96 k-points) and 1.9 min (150 k-points) on 16 vCPUs (AMD EPYC).", "r²SCAN single point (36 atoms, 128 k-points, spin-polarised): 2.5 min on 16 vCPUs (AMD EPYC).", "Together these used 92 vCPU-minutes."]}}